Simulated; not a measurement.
{"formula": "DyAs", "space_group": "Fm-3m", "property": "relaxed structure and ground state", "method": {"name": "revPBE", "program": "our DFT code", "in_general": "The crystal is relaxed with density functional theory in our DFT code, a plane-wave PAW code, using revPBE, a GGA functional, with spin. DFT starts from a learned potential's guess (PET-MAD or PET-OMat) where that lies near the starting structure, and from the starting structure too where the guess goes far. A few collinear magnetic orders are tried wherever a moment survives, and the relaxation keeps the starting symmetry unless such an order lowers it. All this is at 0 K, for perfectly ordered crystals, without zero-point energy, spin–orbit coupling, a Hubbard U or long-range dispersion forces.", "caveats": ["Holding 4f in the core can leave false steps in formation energy against La and Lu, which keep it in the valence. We haven't measured them in revPBE. A frozen 4f shell overstates the lanthanides' contraction. In our r²SCAN tests against measured cells, insulators' volumes were typically 2% too large with Pr or Nd and 1 to 2% too small with Dy to Tm, against 0.5% too large with Y, La or Lu.", "Our PAW files hold the 4f electrons of Dy in the core, as those of a trivalent ion, so its 4f moments and levels are left out unless a method treats that shell by name."]}, "notes": ["Dy is calculated as trivalent, with its 4f electrons held in the core, so their moment and levels are left out. Its PAW file is pslibrary's, regenerated by Quantum ESPRESSO 7.5's atomic code with an added f projector that was set by agreement with VASP.", "Holding 4f in the core can leave false steps in formation energy against La and Lu, which keep it in the valence. We haven't measured them in revPBE. A frozen 4f shell overstates the lanthanides' contraction. In our r²SCAN tests against measured cells, insulators' volumes were typically 2% too large with Pr or Nd and 1 to 2% too small with Dy to Tm, against 0.5% too large with Y, La or Lu."], "values": {"volume_Å3_per_atom": 25.12, "density_g_per_cm3": 7.85, "formation_energy_eV_per_atom": -1.497, "band_gap_eV": 0.0, "magnetic_order_without_4f_moments": "none"}, "structure": {"cell": {"a": 5.857}, "sites": [["Dy", "4a", 0, 0, 0], ["As", "4b", 0.5, 0.5, 0.5]], "relaxed_in": "revPBE", "starting_structure": "a measured one from the Crystallography Open Database", "before_relaxation": {"space_group": "Fm-3m", "cell": {"a": 5.78}, "sites": [["Dy", "4a", 0, 0, 0], ["As", "4b", 0.5, 0.5, 0.5]]}}, "measured": ["Measured at an unlisted temperature: a = 5.780 Å (Wyckoff, Crystal Structures, volume 1, 1963; COD 9008623). The relaxed volume is 4.0% larger."], "notes_on_the_results": {"notes": ["Relaxed DyAs: space group Fm-3m, 2 atoms in the primitive cell, 25.12 Å³ per atom, 7.85 g/cm³", "Neighbours: Dy has 6 As at 2.93 Å [DyAs₆ octahedron]. As has 6 Dy at 2.93 Å.", "Formation energy: −1.497 eV per atom, from hcp Dy (space group P6_3/mmc) and grey As (space group R-3m).", "Magnetism: no moments. No lower state came from starting with parallel spins. Dy's 4f moment is left out, since its 4f electrons are held in the core.", "Band gap (revPBE): none, so it is a metal. Its electrons could fill whole bands, but these overlap the next by at least 0.89 eV. The density of states at the Fermi level, averaged over about 0.1 eV, is 0.10 per eV per atom."]}, "run_times": {"this_calculation": ["Our DFT code, revPBE single point, 4 runs (2 atoms): from 2 s (6×6×6 k-mesh, spin-polarised) to 6 s (10×10×10 k-mesh, spin-polarised, light settings) on 4 vCPUs (Intel Xeon), summing to 12 s.", "Our DFT code, revPBE relaxation, 2 runs (2 atoms): 13 s (12×12×12 k-mesh, 6 steps) and 16 s (16×16×16 k-mesh, 4 steps) on 4 vCPUs (Intel Xeon).", "Our DFT code, revPBE single point with band energies (2 atoms, 1,024 k-points, bands at 145 k-points): 3 s on 4 vCPUs (Intel Xeon).", "Together these used 2.9 vCPU-minutes."]}}